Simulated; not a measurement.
{"formula": "HfTi2Pd2", "space_group": "I4/mmm", "property": "electric field gradients and quadrupole couplings", "method": {"name": "r²SCAN", "program": "our DFT code", "known_error": "These runs use our DFT code's usual PAW data, as the ground state did."}, "notes": ["The gradients are for atoms at rest. Vzz is the tensor's principal value of largest size. A coupling is the size of eQVzz/h, for the isotope's tabulated quadrupole moment Q (Stone, IAEA, INDC(NDS)-0833, 2021).", "Spin–orbit coupling is left out, which can move the gradients at and beside Hf. In our tests it moved some heavy elements' by next to nothing, and Bi's in Bi₂Se₃ by over half.", "The gradients are those of the magnetic state, whose order, uneven filling of the orbitals or slight distortion can give a site a gradient or an asymmetry that the structure's symmetry forbids. Where it makes a site's atoms differ, the largest is given. An NQR line leaves out the hyperfine field of that order, which would split it."], "caution": "Some of these results are doubtful; see the notes after them.", "structure": {"cell": {"a": 3.046, "c": 17.964}, "sites": [["Hf", "2a", 0, 0, 0], ["Ti", "4e", 0, 0, 0.201], ["Pd", "4e", 0, 0, 0.39]], "relaxed_in": "r²SCAN", "starting_structure": "a calculated one from the Alexandria database"}, "values": {"sites": {"Hf": {"Vzz_1e21_V_per_m2": -9.87, "asymmetry": 0.0, "isotope": "177Hf", "quadrupole_coupling_size_MHz": 805, "highest_NQR_line_MHz": 172}, "Ti": {"Vzz_1e21_V_per_m2": 2.12, "asymmetry": 0.0, "Vzz_axis": "along c", "isotope": "49Ti", "quadrupole_coupling_size_MHz": 12.7, "highest_NQR_line_MHz": 2.71}, "Pd": {"Vzz_1e21_V_per_m2": -7.03, "asymmetry": 0.0, "isotope": "105Pd", "quadrupole_coupling_size_MHz": 112, "highest_NQR_line_MHz": 33.7}}}, "ground_state": {"method": "r²SCAN", "program": "our DFT code", "energy_above_hull_meV_per_atom": 36, "magnetic_order": "ferromagnetic", "kind_of_order_is_decided_in_this_method": false}, "notes_on_the_results": {"notes": ["The gradient at Pd is what is left of large parts that cancel. In our repeats of gradients over 0.3 × 10²¹ V/m² that passed our other checks, our DFT code's and VASP's sizes differed by over a quarter at 3 of 36 sites of Pd.", "At Hf and Pd, a coarser mesh of k-points may change the gradient by up to a quarter, or by 0.04 × 10²¹ V/m² where it is small.", "The remaining notes are on the crystal's structure and ground state.", "The magnetic order is undecided, since the lowest states are too close to rank with confidence. DFT often gives a metal weak moments that the real one lacks, so this one's may not be real."]}, "run_times": {"this_property": ["Our DFT code, r²SCAN single point with electric field gradients (5 atoms, 5,400 k-points, spin-polarised): 3.4 min on 4 vCPUs (Intel Xeon).", "Our DFT code, r²SCAN single point with electric field gradients on a coarser k-mesh as a check (5 atoms, 2,304 k-points, spin-polarised): 96 s on 4 vCPUs (Intel Xeon).", "Together these used 20 vCPU-minutes."]}}